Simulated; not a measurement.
{"formula": "Sr2ZrO4", "space_group": "I4/mmm", "property": "Seebeck coefficient against doping and temperature", "of": {"carriers": "electrons"}, "method": {"name": "Boltzmann equation at a constant relaxation time, on HSE06's bands with spin–orbit coupling, as our own script fitted them to its levels and r²SCAN's", "program": "The DFT code and BoltzTraP2 26.3.1", "known_error": "In our only tests with gaps over 1 eV in r²SCAN, on three oxides and TiCoSb, whose gaps reach 2.2 eV, it fell short of all 14 measured coefficients, typically by a third."}, "notes": ["BoltzTraP2 interpolated the bands from 190 k-points that symmetry leaves distinct, and misses further points near the edges by about 1 meV.", "Each mass is that of one parabolic band with as many electrons and the same conductivity or Seebeck coefficient.", "While one sign of carrier conducts, the coefficient depends on how the relaxation time changes with energy, and not on its length. The second set of values has scattering in proportion to the density of states, which in doped crystals missed measurements by more, nearly always falling short, and sometimes had the wrong sign.", "The highest power factor is sought among the dopings of 10¹⁷ to 10²¹ per cm³ that give the coefficient the carriers' own sign, and leave the Fermi level within 0.5 eV of the gap.", "Doping only moves the Fermi level in the static crystal's bands, which is crude at 10²¹ per cm³. Phonon drag and polarons are left out, and whether the crystal can be so doped or so heated isn't calculated.", "The remaining notes are on the crystal's structure and ground state.", "The gap in r²SCAN is typically 20 to 30% too narrow, by our tests."], "caution": "Some of these results are doubtful; see the notes after them.", "values": {"net_doping_per_cm3": [1e+18, 1e+19, 1e+20, 1e+21], "seebeck_coefficient_microvolt_per_K": {"300 K": [-516, -319, -130, -17], "600 K": [-582, -384, -188, -35], "900 K": [-619, -420, -223, -53]}, "seebeck_coefficient_with_scattering_by_density_of_states_microvolt_per_K": {"300 K": [-485, -291, -122, -15], "600 K": [-569, -372, -180, -28], "900 K": [-609, -411, -215, -40]}, "seebeck_coefficient_by_axis_microvolt_per_K": {"a": {"300 K": [-517, -319, -130, -17], "600 K": [-583, -384, -188, -35], "900 K": [-619, -420, -223, -53]}, "c": {"300 K": [-440, -242, -54, -13], "600 K": [-502, -304, -109, -167], "900 K": [-558, -364, -180, -378]}}, "conductivity_over_relaxation_time_1e18_per_ohm_m_s": {"300 K": [0.052, 0.52, 5.2, 45], "600 K": [0.051, 0.51, 5.1, 45], "900 K": [0.05, 0.5, 5.0, 45]}, "conductivity_over_relaxation_time_by_axis_1e18_per_ohm_m_s": {"a": {"300 K": [0.078, 0.78, 7.7, 68], "600 K": [0.076, 0.76, 7.6, 67], "900 K": [0.075, 0.75, 7.4, 67]}, "c": {"300 K": [0.00082, 0.0077, 0.042, 0.075], "600 K": [0.00042, 0.0041, 0.029, 0.1], "900 K": [0.00029, 0.0029, 0.023, 0.28]}}, "fermi_level_above_the_conduction_band_bottom_eV": {"300 K": [-0.09, -0.03, 0.05, 0.42], "600 K": [-0.23, -0.11, 0.03, 0.41], "900 K": [-0.39, -0.21, -0.01, 0.41]}, "conductivity_mass_in_electron_masses": {"300 K": [0.54, 0.54, 0.55, 0.62], "600 K": [0.55, 0.55, 0.56, 0.63], "900 K": [0.56, 0.56, 0.57, 0.63]}, "seebeck_mass_in_electron_masses": {"300 K": [1.2, 1.2, 1.1, 0.58], "600 K": [1.0, 0.99, 0.93, 0.58], "900 K": [0.88, 0.88, 0.84, 0.6]}, "highest_power_factor_over_relaxation_time_1e10_W_per_m_K2_s": {"300 K": 9.0, "600 K": 18, "900 K": 27}, "doping_at_that_power_factor_per_cm3": {"300 K": 7e+19, "600 K": 1e+20, "900 K": 2e+20}, "seebeck_coefficient_at_that_power_factor_microvolt_per_K": {"300 K": -160, "600 K": -169, "900 K": -168}, "gap_of_these_bands_eV": 4.73}, "structure": {"cell": {"a": 4.12, "c": 12.752}, "sites": [["Sr", "4e", 0, 0, 0.3528], ["Zr", "2a", 0, 0, 0], ["O", "4c", 0, 0.5, 0], ["O", "4e", 0, 0, 0.1653]], "relaxed_in": "r²SCAN", "starting_structure": "a calculated one from the Materials Project"}, "ground_state": {"method": "r²SCAN", "program": "dft", "energy_above_hull_meV_per_atom": 34, "magnetic_order": "none"}, "notes_on_the_results": {"notes": ["The bands are r²SCAN's, corrected by a fit to HSE06's own levels at 53 k-points. Near the edges the fit misses a point that is left out of it by about 7 meV, on average.", "The bands have a gap of 4.73 eV, against a gap of 3.77 eV in r²SCAN with spin–orbit coupling.", "Within 0.3 eV of their bottom, the conduction bands have minima at Γ (one valley).", "The values without an axis are for grains of all orientations side by side. It can conduct under 5% as well along c as it does at best, so the coefficient there is of little use.", "The remaining notes are on the crystal's structure and ground state.", "Another structure of this formula, one built by analogy in space group P4_2/ncm, lies 20 meV per atom below the crystal."]}, "run_times": {"this_property": ["r²SCAN+SOC single point with band energies, 3 runs (7 atoms, 100 k-points): from 8 s (bands at 48 k-points) to 15 s (bands at 103 k-points) on 16 vCPUs (AMD EPYC), summing to 32 s.", "r²SCAN+SOC single point with band energies, 3 runs (7 atoms, 100 k-points): from 9 s (bands at 4 k-points) to 13 s (bands at 12 k-points) on 4 vCPUs (AMD EPYC), summing to 33 s.", "Gaussian-process model of a hybrid's correction to the bands, 3 runs: 1 to 2 s each on 4 vCPUs (Intel Xeon), summing to 5 s.", "HSE06+SOC single point with band energies, 2 runs (7 atoms, 75 k-points, light settings): 33 s (bands at 23 k-points) and 41 s (bands at 18 k-points) on 16 vCPUs (AMD EPYC).", "BoltzTraP2, band interpolation and Boltzmann transport (7 atoms, 11 bands, 190 irreducible k-points): 6 s on 4 vCPUs (Intel Xeon).", "BoltzTraP2, band interpolation and search for valleys (7 atoms, 11 bands, 190 irreducible k-points): 3 s on 4 vCPUs (Intel Xeon).", "Together these used 31 vCPU-minutes."]}}